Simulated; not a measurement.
{"formula": "Y2Rh3In", "space_group": "P-3m1", "property": "Bader charges", "method": {"name": "r²SCAN, with Bader's analysis of the density", "program": "our DFT code", "known_error": "In our tests on over 100 crystals, our DFT code's and VASP's mean charges of an element differed by 0.01 e in the median, and by about 0.3 e at most, in perchlorates, where our DFT code's match a calculation with all the electrons."}, "notes": ["Sites are numbered by element in the order of the structure's list, and are given only where an element's atoms differ by 0.05 e or more.", "A Bader charge is not an oxidation state: in a salt it's usually smaller, and in an alloy it also counts how the atoms share the space.", "Our own script averages the atoms' charges, and gives any maximum of the density on a bond between two like atoms of a non-metal or metalloid to those atoms.", "Electrons between the atoms, as in an electride, count as an atom's unless the density has a maximum there."], "values": {"mean_charges_e": {"Y": 1.63, "Rh": -1.19, "In": 0.32}, "charges_of_unlike_sites_e": {"Y1": 1.6, "Y2": 1.66, "Y3": 1.62, "Rh1": -1.17, "Rh2": -1.02, "Rh3": -1.38}, "mean_basin_volumes_Å3": {"Y": 13.8, "Rh": 22.1, "In": 17.8}}, "structure": {"cell": {"a": 4.728, "c": 11.545}, "sites": [["Y", "1a", 0, 0, 0], ["Y", "1b", 0, 0, 0.5], ["Y", "2d", "1/3", "2/3", 0.1788], ["Rh", "2c", 0, 0, 0.2527], ["Rh", "2d", "1/3", "2/3", 0.4208], ["Rh", "2d", "1/3", "2/3", 0.9141], ["In", "2d", "1/3", "2/3", 0.6646]], "relaxed_in": "r²SCAN", "starting_structure": "a calculated one from the Alexandria database"}, "ground_state": {"method": "r²SCAN", "program": "our DFT code", "energy_above_hull_meV_per_atom": 14, "magnetic_order": "none"}, "run_times": {"this_property": ["Our DFT code, r²SCAN single point with Bader charges (12 atoms, 540 k-points): 36 s on 4 vCPUs (AMD EPYC)."]}}